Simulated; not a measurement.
{"formula": "BaZn", "space_group": "Pm-3m", "property": "optical response and colour of a metal", "method": {"name": "r²SCAN", "program": "dft", "known_error": "In our tests on 21 metals, its reflectance near 633 nm missed the measured one by 4 percentage points in the median, but by 19 to 28 in copper, TiN and AuAl₂, and in an earlier test by 38 in VN."}, "notes": ["The spectrum is that of independent particles, without local fields or spin–orbit coupling. The free electrons' damping isn't calculated, but taken as 0.1 eV. The transitions between bands are smeared by 0.1 eV, and their lifetimes, which would smooth peaks and dips, are left out.", "A reflectance is a flat surface's at normal incidence, and the colour is that of its mirror reflection in daylight. They and ε are means over polarisations. The film is free-standing and has that mean ε, and the sunlight is AM1.5G. The sphere is far smaller than the wavelength, and a value for a range is a mean over photon energy. The dip is the lowest clear local minimum from 390 to 750 nm, and its place is only rough.", "The lowest plasmon is taken as the first energy at which ε₁ rises through zero with an ε₂ under 2, or under 5 if that zero is sharp. The strongest peak of energy loss can lie far higher.", "The remaining notes are on the crystal's structure and ground state.", "A real form can lie above another if it is made at high pressure or temperature. DFT can also misrank two forms, as r²SCAN puts rutile above anatase, and hcp Co above bcc."], "caution": "The crystal's structure or ground state is in some doubt; see the notes after the results.", "values": {"unscreened_plasma_energy_of_free_electrons_eV": 4.95, "lowest_plasmon_eV": 3.5, "interband_onset_eV": null, "width_of_clear_window_above_plasmon_eV": 0.0, "reflectance_percent": {"450 nm": 69, "550 nm": 60, "633 nm": 52, "650 nm": 50}, "permittivity_at_633_nm": {"ε1": -2.8, "ε2": 13}, "dip_in_reflectance": {"wavelength_nm": 660, "reflectance_percent": 50}, "interband_ε2": {"0.5 eV": 25, "0.75 eV": 24, "1 eV": 26, "1.25 eV": 17, "1.5 eV": 10, "2 eV": 14, "3 eV": 3.3, "5 eV": 2.8}, "plasmonic_quality_−ε1/ε2_at_633_nm": 0.21, "colour_CIELAB": {"L*": 82, "a*": -5, "b*": -7, "C*": 8}, "sunlight_absorbed_by_an_opaque_piece_percent": 35, "daylight_through_a_10_nm_film_percent": 32, "absorption_of_a_small_sphere_in_water_um2_per_um3": {"400 to 700 nm": 38, "700 to 1350 nm": 8.3}, "mean_interband_ε2_from_800_to_2500_nm": 21}, "structure": {"cell": {"a": 4.08}, "sites": [["Ba", "1a", 0, 0, 0], ["Zn", "1b", 0.5, 0.5, 0.5]], "relaxed_in": "r²SCAN", "starting_structure": "a calculated one from the Open Quantum Materials Database"}, "ground_state": {"method": "r²SCAN", "program": "dft", "energy_above_hull_meV_per_atom": 31, "magnetic_order": "none"}, "notes_on_the_results": {"notes": ["With the transitions between bands, the lowest plasmon lies at 3.50 eV, where the mean ε₁ rises through zero and ε₂, with the free electrons' part, is 1.9.", "Up to 8 eV, the mean ε₂ of the transitions between bands has local peaks of 14 at 2.1 eV, 8.1 at 4.1 eV and 2.5 at 6.3 eV. It is already over 1 at 0.3 eV, the lowest energy that is looked at, so no onset is given. It is over 1 at the plasmon, so no clear window, in which it would stay under 1, opens there.", "Between 0.5 and 5 eV, a small sphere of it in water absorbs with its most prominent peak at 3.28 eV, where its cross-section for each volume is 144 μm² per μm³ and ε is −2.7 + 2.1i. By 5 eV that cross-section has risen further, to 177. The sphere's plasmon needs ε₁ near −3.5 and a small ε₂.", "The remaining notes are on the crystal's structure and ground state.", "The crystal's relaxation began in space group Pmma with 4 atoms in the primitive cell, and ended within 0.03 Å of the higher symmetry of space group Pm-3m.", "Another structure of this formula, one built by analogy with a form of SrZn, in space group Pnma, lies 19 meV per atom below the crystal."]}, "run_times": {"this_property": ["r²SCAN single point with independent-particle optics (2 atoms, 864 k-points, 37 bands, k·p interpolation between the k-points): 18 s on 4 vCPUs (Intel Xeon)."]}}